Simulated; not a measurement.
{"formula": "Li2CeNpS4", "space_group": "P2/m", "property": "band gap", "method": {"name": "HSE06, without phonons or spin–orbit coupling", "program": "dft", "known_error": "We have no test on such magnets, and in our tests on four magnetic dioxides of actinides HSE06 missed the measured gap by 0.3 eV on average."}, "notes": ["Whether the gap is direct is judged in the zone of the magnetic cell, which is twice as large as the crystal's primitive cell and folds its bands.", "Spin–orbit coupling, which is left out, splits a partly filled f shell, and may change this gap markedly.", "The remaining notes are on the crystal's structure and ground state.", "r²SCAN leaves the 4f electron of trivalent Ce at the Fermi level, which can make an insulator a metal. A partly filled 4f shell has several states in r²SCAN, and a calculation can end in one that is up to 0.1 eV per atom above the lowest.", "A partly filled 5f shell has several states in r²SCAN, and a calculation can end in one that is up to 0.1 eV per atom above the lowest, with another gap and another ranking of the magnetic orders.", "The ground state's moments on neptunium are the spins alone, without the orbital moments that spin–orbit coupling brings. The real moments on neptunium, and their order, may be quite different, or they may vanish.", "r²SCAN puts the filled 5f levels of neptunium too high and the empty ones too low, so the real gap may be much wider than r²SCAN's.", "r²SCAN can choose the wrong magnetic order, or give one to a crystal that really has none."], "structure": {"cell": {"a": 6.624, "b": 4.069, "c": 7.046, "beta": 110.7}, "sites": [["Li", "1a", 0, 0, 0], ["Li", "1f", 0, 0.5, 0.5], ["Ce", "1e", 0.5, 0.5, 0], ["Np", "1g", 0.5, 0, 0.5], ["S", "2m", 0.2438, 0, 0.7448], ["S", "2n", 0.2457, 0.5, 0.2521]], "relaxed_in": "r²SCAN", "starting_structure": "a calculated one from the Alexandria database"}, "values": {"band_gap_eV": 1.42, "gap_type": "indirect, but nearly direct", "least_direct_gap_eV": 1.44, "band_gap_with_spin_orbit_eV": null}, "ground_state": {"method": "r²SCAN", "program": "dft", "energy_above_hull_meV_per_atom": 37, "band_gap_eV": 0.58, "band_gap_with_spin_orbit_eV": 0.51, "magnetic_order": "antiferromagnetic"}, "notes_on_the_results": {"notes": ["HSE06 with spin–orbit coupling isn't set up here for magnets. The change that the coupling makes in r²SCAN would leave a gap of 1.35 eV, but what it does to this partly filled shell there needn't hold in HSE06."]}, "run_times": {"this_property": ["HSE06 single point with band energies, 2 runs (16 atoms, 30 k-points, bands at 6 k-points, spin-polarised): 24 to 32 min each on 16 vCPUs (Intel Xeon).", "PBEsol+U single point, 2 runs (16 atoms, 8 k-points, spin-polarised): 22 s to 2.0 min each on 4 vCPUs (Intel Xeon).", "PBEsol+U search for the lowest filling of the orbitals (16 atoms, 8 k-points, spin-polarised, light settings): 2.0 min on 4 vCPUs (Intel Xeon).", "Together these used 15 vCPU-hours."]}}